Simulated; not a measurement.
{"formula": "K2LiBP2O8", "space_group": "P2_1/c", "property": "spin–orbit splittings at the band edges", "method": {"name": "r²SCAN with spin–orbit coupling", "program": "dft", "known_error": "In our tests on 11 semiconductors with no atom heavier than tellurium, r²SCAN's split-off energies were typically 5% under the measured ones (in Carrier and Wei, arXiv:cond-mat/0403409), while its gaps are usually too narrow, and its spin splittings have had only one test against measurement (Sakano et al., arXiv:1205.3005)."}, "notes": ["The bands, and so the gap, were made self-consistent with spin–orbit coupling, with no atom moved.", "The crystal has an inversion, which with time reversal keeps every level twofold, so no band's spins are split.", "Coordinates of k are in the reciprocal axes of the conventional cell.", "The remaining notes are on the crystal's structure and ground state.", "The gap in r²SCAN is typically 20 to 30% too narrow, by our tests."], "values": {"r²SCAN_gap_without_the_coupling_eV": 6.23, "r²SCAN_gap_with_the_coupling_eV": 6.23, "valence_top_at": "near k = (0.12, 0, −0.33)", "conduction_bottom_at": "Γ", "valence_spin_splitting_meV": 0, "valence_spin_splitting_coefficient_α_eV_Å": 0, "conduction_spin_splitting_meV": 0, "conduction_spin_splitting_coefficient_α_eV_Å": 0}, "structure": {"cell": {"a": 8.344, "b": 8.8, "c": 12.331, "beta": 127.24}, "sites": [["K", "4e", 0.062, 0.2231, 0.0879], ["K", "4e", 0.2745, 0.7245, 0.3213], ["Li", "4e", 0.1912, 0.0834, 0.8811], ["B", "4e", 0.4656, 0.5864, 0.1249], ["P", "4e", 0.2074, 0.077, 0.3914], ["P", "4e", 0.4714, 0.6057, 0.6713], ["O", "4e", 0.0647, 0.0069, 0.2525], ["O", "4e", 0.1275, 0.2177, 0.4135], ["O", "4e", 0.2618, 0.5499, 0], ["O", "4e", 0.2956, 0.5569, 0.53], ["O", "4e", 0.3234, 0.0714, 0.7904], ["O", "4e", 0.41, 0.1259, 0.4187], ["O", "4e", 0.4459, 0.5404, 0.7794], ["O", "4e", 0.4498, 0.7187, 0.1905]], "relaxed_in": "r²SCAN", "starting_structure": "a calculated one from the Materials Project"}, "ground_state": {"method": "r²SCAN", "program": "dft", "energy_above_hull_meV_per_atom": 0, "magnetic_order": "none"}, "notes_on_the_results": {"notes": ["Without the coupling, neither edge is a threefold level that lies clear of the other bands, so no split-off energy is given."]}, "run_times": {"this_property": ["r²SCAN+SOC single point with band energies (56 atoms, 18 k-points, with a search for the band edges over many further k-points): 59 s on 16 vCPUs (AMD EPYC)."]}}